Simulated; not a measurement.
{"formula": "TbHo3S6", "space_group": "P2_1/m", "property": "point defect", "of": {"defect": "Tm on Tb's site"}, "method": {"name": "HSE06 supercell at one k-point, with the atoms held where r²SCAN left them after a search in PBEsol, and corrected for its size, with the 4f electrons of Tm held in the core, as many as Tm³⁺ has", "program": "VASP 6.6.1, with our DFT code for the band gap and the permittivities, and pydefect 0.10.1 for the correction", "known_error": "This sort of defect wasn't checked systematically, but donors' levels deeper than 0.1 eV were 0.3 eV from measured ones on average, and anion vacancies' 0.5 eV; any level at which the 4f shell of Tm gains or loses an electron is missing, and so is any charge that needs one."}, "notes": ["Charges from +2 to −2 were calculated, in a supercell of 60 atoms whose images lie 11.0 Å apart. There, at one mean-value k-point, away from Γ, VASP relaxed 16 defect structures with PBEsol, and then, with r²SCAN, the best at each charge that the defect held. A relaxation stops, often at its first step in the second functional, once it is predicted to gain under 4 meV more in the first or 8 meV in the second, and that gain is counted. One that runs out of steps may have up to 50 meV left. The size correction (after Kumagai and Oba) uses a static permittivity of 14.6 to 17.7 by axis.", "The 4f electrons of Tm are held in the core, so any band edge, level or trapping that they would bring is left out.", "An electron that might trap itself beside it wasn't sought. This Tm has no valence electron left to give once the defect's charge is 0, so at +2 the further holes are on the host's atoms. Only the nearest neighbours are listed, so longer bonds may be left out.", "The remaining notes are on the crystal's structure and ground state.", "Tb and Ho are calculated as trivalent, with their 4f electrons held in the core, so those moments and levels are left out. Their PAW files are pslibrary's, regenerated with an added f projector that was set by agreement with VASP.", "The gap in r²SCAN is typically 20 to 30% too narrow, by our tests."], "caution": "Some of these results are doubtful; see the notes after them.", "structure": {"cell": {"a": 10.966, "b": 3.925, "c": 11.233, "beta": 108.77}, "sites": [["Tb", "2e", 0.0452, 0.25, 0.1913], ["Ho", "2e", 0.1611, 0.25, 0.5843], ["Ho", "2e", 0.4343, 0.25, 0.3317], ["Ho", "2e", 0.682, 0.25, 0.0032], ["S", "2e", 0.1122, 0.25, 0.9626], ["S", "2e", 0.3973, 0.25, 0.5623], ["S", "2e", 0.4774, 0.25, 0.1127], ["S", "2e", 0.7433, 0.25, 0.7757], ["S", "2e", 0.8077, 0.25, 0.2509], ["S", "2e", 0.9184, 0.25, 0.5975]], "relaxed_in": "r²SCAN", "starting_structure": "a calculated one from the Alexandria database"}, "values": {"host_band_gap_eV": 1.9, "stable_charges": null, "transition_levels": [{"charges": "+2/0", "above_valence_band_eV": null, "below_conduction_band_eV": null}]}, "ground_state": {"method": "r²SCAN", "program": "our DFT code", "energy_above_hull_meV_per_atom": 3, "magnetic_order_without_4f_moments": "none"}, "notes_on_the_results": {"notes": ["VASP then ran HSE06 on two of the defect's structures and on the perfect cell, with the atoms held. Those are the states that were stable in r²SCAN or might become so, and the hybrid hasn't tested any other charge. The valence-band top is the perfect cell's highest level, moved by r²SCAN's step from its k-point to the true top, and the gap of 1.9 eV is HSE06's by our DFT code. The 4f electrons of Tb and Ho are held in the core, so any band edge, level or trapping that they would bring is left out.", "As the Fermi level rises through the gap, the defect's charge seems to go from +2 to 0. (+2/0) isn't settled: at a charge of +1, its electron might trap itself in so polar a crystal, and no distortion that would trap it was calculated. Whatever that state's energy, the charges +2 and 0 cross 0.04 eV above the valence-band top and 1.86 eV below the conduction-band bottom. The charge of 0 may not be stable at all, since the state at a charge of +1 may lie lower. No negative state was found to be stable in the gap.", "Counting from the valence-band top, the study from r²SCAN's energies, in the same gap, has no level in the gap.", "At a charge of 0, it has 8 S at 2.76 to 3.03 Å, where Tb had 8 S at 2.81 to 3.00 Å. At a charge of +2, it has 8 S at 2.72 to 3.29 Å, where Tb had 8 S at 2.81 to 3.00 Å, and lies 0.3 Å off the site, and one S atom has moved 0.8 Å off its site, and two S have formed a bond of 2.11 Å."]}, "run_times": {"this_property": ["Our DFT code, r²SCAN single point (20 atoms, 24 k-points): 16 s on 4 vCPUs (Intel Xeon).", "Our DFT code, HSE06 single point (20 atoms, 48 k-points): 2.0 min on 32 vCPUs (Intel Xeon).", "Our DFT code, r²SCAN single point with band energies (20 atoms, 48 k-points, bands at 4 k-points): 31 s on 4 vCPUs (Intel Xeon).", "Our DFT code, r²SCAN DFPT Γ-point phonons, permittivity and Born charges with their ground state (20 atoms, 48 k-points, 336-point k-mesh for the field's response in a reduced basis): 26 min on 16 vCPUs (Intel Xeon).", "pydefect, finite-size charge corrections, 21 runs: 2 to 3 s each on 4 vCPUs, summing to 46 s.", "Its runs, timed or not, include those on the perfect crystal, and the semilocal search for the defect's structures."]}}